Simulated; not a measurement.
{"formula": "Sc2TiGaC", "space_group": "P4/mmm", "property": "electric field gradients and quadrupole couplings", "method": {"name": "r²SCAN", "program": "dft", "known_error": "In our tests on 74 crystals, 83 quadrupole couplings of various elements lay typically 10% from the measured ones, and within 25% four times in five, though small ones can be far off."}, "notes": ["The gradients are for atoms at rest. Vzz is the tensor's principal value of largest size. A coupling is the size of eQVzz/h, for the isotope's tabulated quadrupole moment Q (Stone, IAEA, INDC(NDS)-0833, 2021)."], "caution": "Some of these results are doubtful; see the notes after them.", "structure": {"cell": {"a": 4.432, "c": 4.206}, "sites": [["Sc", "2e", 0, 0.5, 0.5], ["Ti", "1a", 0, 0, 0], ["Ga", "1c", 0.5, 0.5, 0], ["C", "1b", 0, 0, 0.5]], "relaxed_in": "r²SCAN", "starting_structure": "a calculated one from the Alexandria database"}, "values": {"sites": {"Sc": {"Vzz_1e21_V_per_m2": -10.0, "asymmetry": 0.14, "isotope": "45Sc", "quadrupole_coupling_size_MHz": 53.3, "highest_NQR_line_MHz": 11.4}, "Ti": {"Vzz_1e21_V_per_m2": -15.9, "asymmetry": 0.0, "isotope": "49Ti", "quadrupole_coupling_size_MHz": 94.7, "highest_NQR_line_MHz": 20.3}, "Ga": {"Vzz_1e21_V_per_m2": -2.43, "asymmetry": 0.0, "Vzz_axis": "along c", "isotope": "69Ga", "quadrupole_coupling_size_MHz": 10.0, "highest_NQR_line_MHz": 5.02}, "C": {"Vzz_1e21_V_per_m2": -0.66, "asymmetry": 0.0}}}, "ground_state": {"method": "r²SCAN", "program": "dft", "energy_above_hull_meV_per_atom": 52, "magnetic_order": "none"}, "notes_on_the_results": {"notes": ["By Löwdin's projections, Ga's p orbital along the axis of Vzz holds 0.99 electrons, and the two across it 0.96 each on average. These counts move charge from anions to cations, so they compare only between sites with like neighbours, and to about 0.03 electron. In our tests an imbalance of under 0.2 electron followed the gradient poorly.", "At Sc, Ti and C, a coarser mesh of k-points may change the gradient by up to a quarter, or by 0.04 × 10²¹ V/m² where it is small."]}, "run_times": {"this_property": ["r²SCAN single point with electric field gradients, 2 runs (5 atoms): 18 s (2,156 k-points) and 32 s (4,732 k-points) on 4 vCPUs (AMD EPYC).", "r²SCAN single point (5 atoms, 1,024 k-points): 10 s on 4 vCPUs (AMD EPYC).", "Together these used 4.0 vCPU-minutes."]}}